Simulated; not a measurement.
{"formula": "Ba2TiGe2O8", "space_group": "P4bm", "property": "refractive index and optical absorption", "method": {"name": "r²SCAN by independent particles, moved to HSE06's gap, without excitons, local fields, phonons or spin–orbit coupling", "program": "dft", "known_error": "In our tests on 54 crystals with direct gaps over 1.2 eV, it missed the refractive index measured below the gap by 3% on average, while Abbe numbers were about a quarter too high, and absorption near the edge was often only half the measured."}, "notes": ["The onsets share the error of HSE06's gap. In our tests on 35 oxides of early transition metals to which it gave over 4 eV, HSE06's gap was always wider than the measured one, mostly an edge of absorption, by 1.0 eV on average.", "Coordinates of k are in the reciprocal axes of the conventional cell.", "The remaining notes are on the crystal's structure and ground state.", "A measured crystal that otherwise matches it is reported with a distortion to a lower symmetry, which the calculated one lacks.", "In a wide-gap oxide of Ti, V, Nb, Ta, Mo or W, the gap in r²SCAN is typically 0 to 15% below the measured edge of absorption, by our tests."], "values": {"refractive_index_at_long_wavelengths": 1.79, "electronic_permittivity": 3.22, "refractive_index_at_589_nm": 1.82, "refractive_index_at_589_nm_by_polarisation": {"across c": 1.8, "along c": 1.87}, "birefringence_at_long_wavelengths": 0.071, "birefringence_at_589_nm": 0.073, "abbe_number": 43, "onset_of_direct_absorption_at_1_per_μm_eV": 5.69, "onset_above_band_gap_eV": 0.09, "onset_of_direct_absorption_at_10_per_μm_eV": 6.11, "direct_absorption_at_589_nm_per_μm": 0, "efficiency_of_an_ideal_solar_cell_0.5_μm_thick_by_direct_absorption_percent": 0.0}, "structure": {"cell": {"a": 8.762, "c": 5.366}, "sites": [["Ba", "4c", 0.172, 0.672, 0], ["Ti", "2a", 0, 0, 0.4425], ["Ge", "4c", 0.3681, 0.8681, 0.4784], ["O", "2a", 0, 0, 0.7568], ["O", "2b", 0.5, 0, 0.3416], ["O", "4c", 0.3729, 0.8729, 0.7971], ["O", "8d", 0.0807, 0.1985, 0.3297]], "relaxed_in": "r²SCAN", "starting_structure": "a calculated one from the Materials Project"}, "ground_state": {"method": "r²SCAN", "program": "dft", "energy_above_hull_meV_per_atom": 9, "magnetic_order": "none"}, "notes_on_the_results": {"notes": ["Every transition is moved up by 1.11 eV, which makes the least direct gap 5.67 eV, as in HSE06. The band gap in HSE06 is 5.61 eV, and without phonons nothing is absorbed between the two.", "The transition across r²SCAN's least direct gap, at a point near k = (0.08, 0.08, 0), is weak: its Kane energy 2|p|²/m is 0.03 eV, as a mean over polarisations (0.05 across c and 0.00 along c). That is summed over the 2 transitions within about 0.03 eV of the lowest. The first transition at that point whose mean Kane energy is 1 eV or more lies 0.36 eV higher.", "Some polarisation reaches 1 per μm at 5.68 eV, and at 6.15 eV all of them do, a spread of 0.48 eV. By axis, it is first reached at 5.68 eV across c and 6.15 eV along c.", "Up to 13 eV, the mean ε₂, smoothed, has peaks of 3.4 at 7.4 eV, 4.3 at 8.5 eV and 2.6 at 12.3 eV."]}, "run_times": {"this_property": ["HSE06 single point with band energies (26 atoms, 16 k-points, bands at 5 k-points): 53 s on 16 vCPUs (AMD EPYC).", "r²SCAN single point with independent-particle optics, 2 runs (26 atoms, 54 k-points): 50 s (1 k-point for the optics, 82 empty bands) and 22 min (115 empty bands) on 4 vCPUs (AMD EPYC).", "Together these used 1.7 vCPU-hours."]}}